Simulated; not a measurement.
{"material": "amorphous Sc₀.₆Zr₀.₄O₁.₄₆N₀.₁₆ on GaN", "family": "amorphous insulators on GaN and silicon carbide", "design": {"channel": "GaN", "host": "Sc", "guest": "Zr", "share": 0.4, "nitrogen": 0.1}, "what": "one cell of amorphous Sc₀.₆Zr₀.₄O₁.₄₆N₀.₁₆", "formula": "Sc24Zr16N6O59", "method": "Quenched from the melt with the learned potential PET-MAD, which also gave the vibrations, and relaxed with its cell in r²SCAN (our DFT code). The gap with vibrations is from one snapshot, so its difference from the gap at rest is noisy. A gap is at Γ. It passes over one filled level for every 20 anions, and up to as many empty ones that are spread over fewer than ten atoms. The optical permittivity is from r²SCAN in VASP.", "check_against_measurements": {"summary": "Barriers for holes were compared with 18 photoemission values from three groups, mostly of simple oxides on GaN. A change of insulator within one group's values was 0.63 eV off, against 1.03 eV for predicting no change, but among the metal oxides alone it was hardly better than predicting no change. Barriers for electrons failed the same check (1.6 eV off, no better than no change), and oxynitrides, the interface's own dipole and the other properties are unchecked.", "properties": {"barrier for holes": {"bar": "missed, with an error in a change of 0.63 eV, where 0.5 was allowed and predicting no change gives 1.03", "least_change_taken_as_resolved": "0.65 eV"}}, "failed": {"barrier for electrons": "an error in a change of 1.63 eV, against a bar of 0.50 and 1.60 for predicting no change"}}, "known_limit": "Against 12 measured cases on GaN and SiC, ten of this method's conduction edges were within about 0.8 eV, as often high as low. MgO's was about 3 eV too low, and that of an oxide of Al and Ti 1.5 eV too high. So a change in the barrier for electrons between insulators was no better than predicting none.", "caveats": ["By our own rule, a cell is partly crystallised if its cations' strongest Bragg peak is over half a perfect crystal's. Glassy ones have 0.15 to 0.4 of it, and some lie between.", "The hybrid's gaps of these glasses can miss those of real films by about 2 eV either way. Silica's is 9.9 eV against a measured 8.9 (Afanas'ev and Stesmans, 2000), and MgO's barriers on GaN are 2.3 eV for holes and 0.1 for electrons, against a measured 1.2 and 2.8 (Supardan and colleagues, 2019)."], "quench_ps": 14.7, "partly_crystallised": false, "density_g_cm3": 4.441, "optical_permittivity_zz": 4.597, "gap_ev": {"r2scan": 3.839, "hse06": 4.811, "dielectric_dependent_pbe0": 5.284, "dielectric_dependent_pbe0_with_vibrations": 4.95}, "cations": {"Sc": {"anions_around": 5.875, "median_bond_angstrom": 2.115}, "Zr": {"anions_around": 6.312, "median_bond_angstrom": 2.133}}, "largest_force_left_ev_angstrom": 0.026, "structure_from_learned_potential": {"lattice_angstrom": [[11.039, 0.0, 0.0], [0.0, 11.039, 0.0], [0.0, 0.0, 11.039]], "sites_fractional": [["O", 0.5453, 0.634, 0.5193], ["Sc", 0.9703, 0.669, 0.5331], ["Sc", 0.6254, 0.804, 0.9549], ["Zr", 0.8393, 0.8138, 0.7533], ["Sc", 0.8548, 0.9784, 0.5096], ["O", 0.7143, 0.4161, 0.9903], ["N", 0.0906, 0.2051, 0.2557], ["Sc", 0.9203, 0.1799, 0.3281], ["O", 0.6334, 0.4814, 0.7595], ["O", 0.665, 0.2341, 0.6837], ["Sc", 0.9459, 0.037, 0.9221], ["O", 0.657, 0.9774, 0.4302], ["O", 0.8264, 0.8256, 0.1652], ["Sc", 0.0378, 0.223, 0.6305], ["O", 0.1493, 0.2311, 0.0143], ["O", 0.3042, 0.7059, 0.5306], ["O", 0.6618, 0.0931, 0.1685], ["O", 0.8868, 0.1969, 0.9983], ["O", 0.8821, 0.9962, 0.3185], ["Sc", 0.1272, 0.9634, 0.6912], ["O", 0.5573, 0.3254, 0.1646], ["O", 0.7975, 0.1735, 0.4798], ["Sc", 0.6605, 0.0598, 0.7929], ["O", 0.0677, 0.1237, 0.7948], ["O", 0.8535, 0.5356, 0.4615], ["O", 0.4125, 0.8443, 0.3657], ["O", 0.0407, 0.7316, 0.1216], ["Zr", 0.9978, 0.3368, 0.0545], ["O", 0.4644, 0.4952, 0.0011], ["O", 0.6525, 0.3923, 0.4464], ["O", 0.9206, 0.3476, 0.6822], ["Sc", 0.0882, 0.7745, 0.9455], ["Zr", 0.4045, 0.9078, 0.7681], ["Zr", 0.6771, 0.577, 0.3893], ["O", 0.4627, 0.7316, 0.8712], ["O", 0.0995, 0.7984, 0.5972], ["O", 0.863, 0.3073, 0.2055], ["O", 0.9894, 0.5043, 0.1416], ["Zr", 0.696, 0.917, 0.248], ["O", 0.2694, 0.6908, 0.2903], ["Sc", 0.1697, 0.0835, 0.1455], ["Zr", 0.719, 0.2498, 0.0694], ["O", 0.2401, 0.8335, 0.7942], ["O", 0.2071, 0.2515, 0.5455], ["N", 0.5459, 0.8808, 0.1258], ["O", 0.9411, 0.4414, 0.9168], ["Zr", 0.1771, 0.3195, 0.3697], ["Sc", 0.5606, 0.3152, 0.8056], ["O", 0.9041, 0.6986, 0.9285], ["Zr", 0.2378, 0.2118, 0.8507], ["Sc", 0.3573, 0.132, 0.5874], ["Sc", 0.93, 0.456, 0.3102], ["O", 0.3441, 0.0253, 0.1118], ["O", 0.1199, 0.4852, 0.3282], ["Sc", 0.5503, 0.835, 0.4773], ["Zr", 0.3244, 0.6115, 0.9389], ["O", 0.1258, 0.5379, 0.6109], ["Sc", 0.6134, 0.5123, 0.1191], ["O", 0.1869, 0.9288, 0.2666], ["O", 0.7724, 0.9871, 0.6719], ["Zr", 0.2089, 0.8347, 0.4362], ["Zr", 0.3868, 0.6023, 0.4011], ["O", 0.6944, 0.6458, 0.0216], ["N", 0.5181, 0.5363, 0.2861], ["O", 0.3305, 0.3063, 0.2595], ["Zr", 0.5162, 0.0589, 0.0517], ["Sc", 0.2123, 0.6816, 0.6849], ["O", 0.4733, 0.1923, 0.4581], ["N", 0.2716, 0.7412, 0.0512], ["Sc", 0.6242, 0.1297, 0.5322], ["O", 0.8518, 0.8005, 0.5654], ["O", 0.7732, 0.9405, 0.9008], ["Sc", 0.9995, 0.8738, 0.2318], ["Sc", 0.0269, 0.4838, 0.761], ["Zr", 0.5376, 0.6393, 0.7138], ["Sc", 0.1546, 0.6005, 0.1778], ["Sc", 0.2824, 0.4146, 0.6386], ["Sc", 0.8692, 0.6594, 0.105], ["O", 0.9766, 0.3179, 0.4419], ["O", 0.3515, 0.4355, 0.4641], ["O", 0.0459, 0.9752, 0.0596], ["O", 0.159, 0.3481, 0.764], ["Sc", 0.8007, 0.3447, 0.5505], ["O", 0.7719, 0.5478, 0.2312], ["O", 0.6663, 0.761, 0.3523], ["Zr", 0.3566, 0.8467, 0.1813], ["O", 0.1497, 0.618, 0.8569], ["N", 0.6889, 0.7149, 0.7922], ["O", 0.2378, 0.4788, 0.0625], ["O", 0.0128, 0.0523, 0.5655], ["Sc", 0.4984, 0.3448, 0.354], ["O", 0.2645, 0.974, 0.5479], ["O", 0.291, 0.0622, 0.7616], ["O", 0.3618, 0.5584, 0.7381], ["O", 0.3865, 0.2274, 0.9696], ["Zr", 0.3752, 0.3582, 0.0914], ["O", 0.3895, 0.2855, 0.7226], ["O", 0.0037, 0.89, 0.8179], ["Zr", 0.7776, 0.5555, 0.8654], ["O", 0.4927, 0.8114, 0.6493], ["O", 0.902, 0.614, 0.7141], ["O", 0.5101, 0.0445, 0.6592], ["O", 0.0362, 0.7638, 0.3767], ["O", 0.5264, 0.9621, 0.8918], ["N", 0.6205, 0.1811, 0.9322]]}, "structure_after_r2scan": {"lattice_angstrom": [[10.836, -0.195, -0.185], [-0.195, 11.095, 0.251], [-0.185, 0.251, 11.105]], "sites_fractional": [["O", 0.5448, 0.6347, 0.516], ["Sc", 0.9701, 0.6714, 0.5348], ["Sc", 0.6181, 0.7968, 0.9564], ["Zr", 0.832, 0.832, 0.7616], ["Sc", 0.8552, 0.9684, 0.5024], ["O", 0.6842, 0.4101, 0.9726], ["N", 0.0831, 0.2235, 0.2367], ["Sc", 0.9143, 0.1815, 0.3169], ["O", 0.6318, 0.4785, 0.7416], ["O", 0.6672, 0.2437, 0.6895], ["Sc", 0.9539, 0.0471, 0.9248], ["O", 0.661, 0.9841, 0.4244], ["O", 0.8232, 0.8259, 0.1589], ["Sc", 0.9981, 0.2101, 0.5883], ["O", 0.1826, 0.2358, 0.0198], ["O", 0.3002, 0.696, 0.5275], ["O", 0.6685, 0.0956, 0.162], ["O", 0.9044, 0.2017, 0.0097], ["O", 0.8855, 0.995, 0.3114], ["Sc", 0.1314, 0.9639, 0.6941], ["O", 0.5535, 0.3231, 0.1677], ["O", 0.827, 0.1599, 0.4863], ["Sc", 0.664, 0.0658, 0.7897], ["O", 0.0699, 0.1247, 0.7948], ["O", 0.8554, 0.5429, 0.4595], ["O", 0.415, 0.8483, 0.364], ["O", 0.0405, 0.739, 0.1185], ["Zr", 0.0241, 0.3436, 0.0725], ["O", 0.4463, 0.4917, 0.0108], ["O", 0.6541, 0.3982, 0.4596], ["O", 0.9194, 0.3313, 0.6787], ["Sc", 0.0894, 0.7678, 0.9386], ["Zr", 0.407, 0.9087, 0.7558], ["Zr", 0.676, 0.5812, 0.3861], ["O", 0.461, 0.7265, 0.8676], ["O", 0.1034, 0.7973, 0.5992], ["O", 0.8529, 0.3161, 0.2067], ["O", 0.9852, 0.5107, 0.1481], ["Zr", 0.7004, 0.9193, 0.2446], ["O", 0.2674, 0.6983, 0.2885], ["Sc", 0.1774, 0.0914, 0.1555], ["Zr", 0.7324, 0.2522, 0.063], ["O", 0.2424, 0.8276, 0.7936], ["O", 0.1976, 0.2484, 0.5505], ["N", 0.545, 0.879, 0.1229], ["O", 0.9347, 0.4377, 0.9279], ["Zr", 0.1794, 0.3239, 0.3717], ["Sc", 0.5564, 0.3138, 0.8223], ["O", 0.9051, 0.6944, 0.9197], ["Zr", 0.2407, 0.2087, 0.8445], ["Sc", 0.3643, 0.1393, 0.5878], ["Sc", 0.9266, 0.4576, 0.3174], ["O", 0.3455, 0.0268, 0.1044], ["O", 0.1301, 0.4902, 0.3305], ["Sc", 0.557, 0.8373, 0.4749], ["Zr", 0.3187, 0.6085, 0.938], ["O", 0.1085, 0.5412, 0.6157], ["Sc", 0.6045, 0.503, 0.1222], ["O", 0.19, 0.9361, 0.2718], ["O", 0.7683, 0.9918, 0.6642], ["Zr", 0.2136, 0.8374, 0.4403], ["Zr", 0.3811, 0.5995, 0.4], ["O", 0.6905, 0.6396, 0.0228], ["N", 0.5123, 0.5374, 0.2859], ["O", 0.3288, 0.2919, 0.2601], ["Zr", 0.5202, 0.0582, 0.0416], ["Sc", 0.2107, 0.6769, 0.685], ["O", 0.4836, 0.193, 0.4597], ["N", 0.2728, 0.7322, 0.0506], ["Sc", 0.6446, 0.1368, 0.5337], ["O", 0.8525, 0.7961, 0.5826], ["O", 0.7799, 0.9483, 0.8979], ["Sc", 0.001, 0.8763, 0.2268], ["Sc", 0.0192, 0.4637, 0.7668], ["Zr", 0.5331, 0.6416, 0.7092], ["Sc", 0.1548, 0.6035, 0.1743], ["Sc", 0.2771, 0.4123, 0.6403], ["Sc", 0.866, 0.6615, 0.105], ["O", 0.9925, 0.3137, 0.4267], ["O", 0.3471, 0.4289, 0.4627], ["O", 0.0499, 0.9893, 0.0686], ["O", 0.1752, 0.3636, 0.785], ["Sc", 0.7626, 0.4046, 0.6191], ["O", 0.7671, 0.5481, 0.2325], ["O", 0.6764, 0.7667, 0.3574], ["Zr", 0.3559, 0.8484, 0.1799], ["O", 0.142, 0.6149, 0.8553], ["N", 0.6866, 0.7168, 0.7951], ["O", 0.2134, 0.4651, 0.0679], ["O", 0.0209, 0.0324, 0.56], ["Sc", 0.4996, 0.344, 0.3521], ["O", 0.2808, 0.9678, 0.5574], ["O", 0.2963, 0.0604, 0.7616], ["O", 0.3589, 0.5556, 0.738], ["O", 0.4076, 0.2342, 0.9547], ["Zr", 0.3576, 0.342, 0.0868], ["O", 0.3894, 0.2844, 0.7161], ["O", 0.0079, 0.8945, 0.8236], ["Zr", 0.7756, 0.5528, 0.8687], ["O", 0.4941, 0.812, 0.6426], ["O", 0.8662, 0.5569, 0.7079], ["O", 0.5181, 0.0499, 0.6587], ["O", 0.0334, 0.7674, 0.3801], ["O", 0.5289, 0.9586, 0.887], ["N", 0.6327, 0.1742, 0.9287]]}, "run_times": ["r²SCAN and HSE06 on the channel's crystal in our DFT code (4 atoms): 11 s on 16 vCPUs (Intel Xeon).", "melt, quench and vibrations of the glass with PET-MAD, 6 runs (105 atoms): 2,000 to 2,181 s each on 4 vCPUs (AMD EPYC).", "r²SCAN relaxation of the glass in our DFT code, 6 runs (105 atoms): 146 to 685 s each on 16 vCPUs (AMD EPYC, Intel Xeon).", "levels of the glass in our DFT code, once with HSE06 and twice with dielectric-dependent PBE0, 6 runs (105 atoms): 254 to 1,085 s each on 16 vCPUs (AMD EPYC, Intel Xeon).", "melt and quench of the insulator on the channel with PET-MAD, 10 runs (289 atoms): 941 to 1,762 s each on 16 vCPUs (AMD EPYC, Intel Xeon).", "r²SCAN relaxation of the stack in our DFT code, 10 runs (379 atoms): 388 to 1,444 s each on 16 vCPUs (AMD EPYC, Intel Xeon)."]}